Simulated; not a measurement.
{"formula": "HfIr4Zn2Sn", "space_group": "P4/mmm", "property": "electric field gradients and quadrupole couplings", "method": {"name": "r²SCAN", "program": "dft", "known_error": "These runs use's own PAW data, which differ from the ground state's."}, "notes": ["The gradients are for atoms at rest. Vzz is the tensor's principal value of largest size. A coupling is the size of eQVzz/h, for the isotope's tabulated quadrupole moment Q (Stone, IAEA, INDC(NDS)-0833, 2021). A site's number counts its element's sites in the structure's order.", "Spin–orbit coupling is left out, which can move the gradients at and beside Hf, Ir and Sn. In our tests it moved some heavy elements' by next to nothing, and Bi's in Bi₂Se₃ by over half."], "caution": "Some of these results are doubtful; see the notes after them.", "values": {"sites": {"Hf": {"Vzz_1e21_V_per_m2": -6.26, "asymmetry": 0.0, "isotope": "177Hf", "quadrupole_coupling_size_MHz": 510, "highest_NQR_line_MHz": 109}, "Ir": {"Vzz_1e21_V_per_m2": 15.4, "asymmetry": 0.13, "Vzz_axis": "along c", "isotope": "191Ir", "quadrupole_coupling_size_MHz": 304, "highest_NQR_line_MHz": 152}, "Zn1": {"Vzz_1e21_V_per_m2": -2.65, "asymmetry": 0.0, "isotope": "67Zn", "quadrupole_coupling_size_MHz": 7.81, "highest_NQR_line_MHz": 2.34}, "Zn2": {"Vzz_1e21_V_per_m2": 0.86, "asymmetry": 0.0, "isotope": "67Zn", "quadrupole_coupling_size_MHz": 2.55, "highest_NQR_line_MHz": 0.765}, "Sn": {"Vzz_1e21_V_per_m2": -2.44, "asymmetry": 0.0}}}, "structure": {"cell": {"a": 4.241, "c": 6.815}, "sites": [["Hf", "1a", 0, 0, 0], ["Ir", "4i", 0, 0.5, 0.2536], ["Zn", "1b", 0, 0, 0.5], ["Zn", "1c", 0.5, 0.5, 0], ["Sn", "1d", 0.5, 0.5, 0.5]], "relaxed_in": "r²SCAN", "starting_structure": "a calculated one from the Open Quantum Materials Database"}, "ground_state": {"method": "r²SCAN", "program": "dft", "energy_above_hull_meV_per_atom": 55, "magnetic_order": "none"}, "notes_on_the_results": {"notes": ["By Löwdin's projections in the DFT code, Ir's d orbitals hold 8.28 electrons, and dxy + dx²−y² − (dxz + dyz)/2 − dz² is −0.08, with z along the axis of Vzz. These counts move charge from anions to cations, so they compare only between sites with like neighbours, and to about 0.03 electron. A positive imbalance makes Vzz more positive, but uneven p orbitals, which aren't counted, often outweigh it.", "The gradient at Ir is less sure than the known error says.", "At Hf, Zn1, Zn2 and Sn, a coarser mesh of k-points may change the gradient by up to a quarter, or by 0.04 × 10²¹ V/m² where it is small."]}, "run_times": {"this_property": ["r²SCAN single point with electric field gradients (8 atoms, 3,136 k-points): 2.4 min on 4 vCPUs (Intel Xeon).", "r²SCAN single point with electric field gradients on a coarser k-mesh as a check (8 atoms, 1,452 k-points): 47 s on 4 vCPUs (Intel Xeon).", "r²SCAN single point (8 atoms, 720 k-points): 27 s on 4 vCPUs (AMD EPYC).", "Together these used 14 vCPU-minutes."]}}